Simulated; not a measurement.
{"formula": "PtBi3Te", "space_group": "P2_1/m", "property": "Bader charges", "method": {"name": "r²SCAN+rVV10, with Bader's analysis of the density", "program": "our DFT code", "known_error": "In our tests on over 100 crystals, our DFT code's and VASP's mean charges of an element differed by 0.01 e in the median, and by about 0.3 e at most, in perchlorates, where our DFT code's match a calculation with all the electrons."}, "notes": ["Sites are numbered by element in the order of the structure's list, and are given only where an element's atoms differ by 0.05 e or more.", "A Bader charge is not an oxidation state: in a salt it's usually smaller, and in an alloy it also counts how the atoms share the space.", "Our own script averages the atoms' charges, and gives any maximum of the density on a bond between two like atoms of a non-metal or metalloid to those atoms.", "Electrons between the atoms, as in an electride, count as an atom's unless the density has a maximum there.", "The values leave out spin–orbit coupling."], "caution": "The crystal's structure or ground state is in some doubt; see the notes after the results.", "values": {"mean_charges_e": {"Pt": -0.86, "Bi": 0.46, "Te": -0.54}, "charges_of_unlike_sites_e": {"Bi1": 0.11, "Bi2": 0.68, "Bi3": 0.59}, "mean_basin_volumes_Å3": {"Pt": 22.3, "Bi": 28.1, "Te": 38.6}}, "structure": {"cell": {"a": 9.353, "b": 4.2, "c": 8.725, "beta": 122.06}, "sites": [["Pt", "2e", -0.0274, 0.25, 0.3708], ["Bi", "2e", 0.1138, 0.25, 0.1494], ["Bi", "2e", 0.2308, 0.25, 0.8433], ["Bi", "2e", 0.7566, 0.25, 0.4932], ["Te", "2e", 0.5211, 0.25, 0.7822]], "relaxed_in": "r²SCAN+rVV10", "starting_structure": "a calculated one from the Alexandria database"}, "ground_state": {"method": "r²SCAN+rVV10", "program": "our DFT code", "energy_above_hull_meV_per_atom": 103, "magnetic_order": "none"}, "notes_on_the_results": {"notes": ["The remaining notes are on the crystal's structure and ground state.", "The crystal's relaxation moved far from the starting structure."]}, "run_times": {"this_property": ["Our DFT code, r²SCAN+rVV10 single point with Bader charges (10 atoms, 336 k-points): 22 s on 16 vCPUs (AMD EPYC)."]}}